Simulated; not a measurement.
{"formula": "MgZnSe2", "space_group": "Pmn2_1", "property": "point defect", "of": {"defect": "Li on Mg's site"}, "method": {"name": "r²SCAN+rVV10 supercell at one k-point, searched from several starting structures in PBEsol, corrected for its size, and set against HSE06's band edges", "program": "VASP 6.6.1, with our DFT code for the band edges and the permittivity, and pydefect 0.10.1 for the correction", "known_error": "Twenty-four acceptors' levels were 0.26 eV from measured ones on average, and mostly too deep, and localised holes were up to 0.8 eV too deep; formation energies were 0.5 eV off for Schottky and Frenkel pairs, nearly all in halides, and a like calculation of neutral oxygen vacancies was 0.8 eV off."}, "notes": ["Charges from +3 to −1 were calculated, in a supercell of 48 atoms whose images lie 10.0 Å apart. There, at one mean-value k-point, away from Γ, VASP relaxed 14 defect structures with PBEsol, and then, with r²SCAN+rVV10, the best at each charge that the defect held. A relaxation stops, often at its first step in the second functional, once it is predicted to gain under 4 meV more in the first or 8 meV in the second, and that gain is counted. One that runs out of steps may have up to 50 meV left. The size correction (after Kumagai and Oba) uses a static permittivity of 7.8 to 8.0 by axis.", "The remaining notes are on the crystal's structure and ground state.", "The gap in r²SCAN+rVV10 is typically 20 to 30% too narrow, by our tests."], "caution": "Some of these results are doubtful; see the notes after them.", "structure": {"cell": {"a": 4.08, "b": 8.203, "c": 5.783}, "sites": [["Mg", "2a", 0, 0.1315, 0], ["Zn", "2a", 0, 0.6188, 0.004], ["Se", "2a", 0, 0.3832, 0.264], ["Se", "2a", 0, 0.8679, 0.2374]], "relaxed_in": "r²SCAN+rVV10", "starting_structure": "a calculated one from the Alexandria database"}, "values": {"host_band_gap_eV": 2.98, "stable_charges": [0, -1], "further_charges_may_be_stable": true, "transition_levels": [{"charges": "0/-1", "above_valence_band_eV": 0.53, "below_conduction_band_eV": 2.45, "kind": "hole localised at the defect"}], "formation_energy_with_fermi_level_at_valence_band_top_eV": {"0": 1.04, "-1": 1.57}, "formation_energy_with_fermi_level_in_mid_gap_eV": 0.08, "growth_for_these_energies": {"favours_the_defect": "most", "chemical_potentials_from_elements_at_0_K_eV": {"Li": -2.1, "Mg": -2.88}, "in_equilibrium_with": ["the phases into which the crystal would decompose, in its place", "solid MgSe from the Materials Project", "solid Li₂Se from the Materials Project", "solid MgSe₂ from the Materials Project"]}, "unpaired_electrons": {"0": 1, "-1": 0}, "capture_of_a_carrier": {"charge_before": 0, "captures": "electron", "zero_phonon_line_eV": 2.45, "relaxation_energy_eV": 0.52, "mean_phonon_energy_meV": 28, "huang_rhys_factor": 18.4, "classical_barrier_to_nonradiative_capture_eV": 1.81, "emission_peak_if_radiative_eV": 1.93, "emission_width_at_300_K_eV": 0.4}}, "ground_state": {"method": "r²SCAN+rVV10", "program": "our DFT code", "energy_above_hull_meV_per_atom": 25, "magnetic_order": "none"}, "notes_on_the_results": {"notes": ["Aligned by the mean electrostatic potential, HSE06's valence-band top lies 0.34 eV below r²SCAN+rVV10's, and its conduction-band bottom 0.16 eV above r²SCAN+rVV10's, whose gap is 2.48 eV with the supercell's settings. Unless it is said below, a deep level stays put while those edges move, so its depth changes by that edge's shift.", "At the level (0/−1) the hole is localised on a single Se (one with 1 Li, 2 Mg and 1 Zn neighbours). Its energy is taken from the orbital that it empties, in the distorted cell with that orbital filled, since r²SCAN would spread it out, and moves with the valence-band top from r²SCAN to HSE06. It isn't known whether the defect can turn positive, since no starting structure put a second hole into the first one's distortion.", "At a charge of −1, it has 4 Se at 2.48 to 2.50 Å, where Mg had 4 Se at 2.55 Å. At a charge of 0 the defect has the localised hole. 64% of its orbital is on one Se, with 7% on another Se nearby. The first Se's bond to Zn, of 2.41 Å, lengthens by 0.09 Å, its bond to Li, of 2.48 Å, lengthens by 0.49 Å, and its 2 bonds to Mg, of 2.52 Å, lengthen by 0.09 Å. The Se moves 0.33 Å relative to those neighbours.", "These energies put the crystal 25 meV per atom above its competing phases of other formulas, which is within the functional's error, so it is taken as level with them, which narrows the chemical potentials' range or fixes them.", "At a charge of 0 the defect can capture an electron from the conduction-band bottom, which frees 2.45 eV. The atoms then move, by 3.5 amu^½ Å in mass-weighted distance, and give 0.52 eV to phonons, so the emission peaks at 1.93 eV. Of that relaxation, 0.08 eV is the correction for the cell's size, mostly for the ions' polarisation beyond it. The motion and its forces are only those within the cell. By the forces that set off that motion, the phonons' mean energy is 28 meV, and so the Huang–Rhys factor is 18. That makes the band 0.28 eV wide at half its height in the cold, and 0.40 eV at 300 K. The two states' parabolas cross 1.8 eV up, which is the classical barrier to capture without light. Any error in HSE06's gap passes into these energies. Stiff modes rule the phonons' mean energy, so the Huang–Rhys factor is a lower bound. In our tests in GaN, this method's emission peaks were 0.15 to 0.9 eV too low.", "These further numbers aren't settled. A state at a charge of +1 isn't counted, since this method can't put a further, loosely held hole on the same footing as the trapped first one. If it is counted, then by r²SCAN+rVV10's own states, at +3, +2, +1 and −1, without the trapped one, (+1/−1) lies 0.03 eV above the valence-band top.", "With the Fermi level less than 1.41 eV below the conduction-band bottom its energy is below zero, so it would form until it had pushed the Fermi level back.", "Only the nearest neighbours are listed, so longer bonds may be left out. HSE06 often makes so wide a gap too narrow, by a few tenths of an eV or, in the widest, by over 2 eV, so levels may lie further from one edge or both than is given, and one just inside the true gap may be missed. The edges' error also passes into the formation energies of charged states, and of those with a shallow or localised carrier.", "Another form of this crystal is 1 meV per atom lower, so this one may be unstable to a distortion that this supercell can't hold."]}, "run_times": {"this_property": ["Our DFT code, r²SCAN single point, 2 runs (8 atoms): 10 s (48 k-points) and 13 s (210 k-points) on 4 vCPUs.", "Our DFT code, r²SCAN single point with band energies, 3 runs (8 atoms): from 6 s (48 k-points, bands at 4 k-points) to 13 s (48 k-points, bands at 87 k-points) on 4 vCPUs (AMD EPYC), summing to 26 s.", "Our DFT code, HSE06 single point (8 atoms, 64 k-points): 44 s on 16 vCPUs (Intel Xeon).", "Our DFT code, r²SCAN DFPT Γ-point phonons, permittivity and Born charges with their ground state (8 atoms, 80 k-points, 350-point k-mesh for the density and further k-points of its own for the field's response): 2.2 min on 4 vCPUs (AMD EPYC 9R45).", "pydefect, finite-size charge corrections, 21 runs: 2 to 3 s each on 4 vCPUs, summing to 44 s.", "Its runs, timed or not, include those on the perfect crystal, and any on an element, but not those behind its hull of competing phases."]}}